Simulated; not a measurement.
{"formula": "YAgHfS4", "space_group": "Imma", "property": "Bader charges", "method": {"name": "r²SCAN, with Bader's analysis of the density", "program": "our DFT code", "known_error": "In our tests on over 100 crystals, our DFT code's and VASP's mean charges of an element differed by 0.01 e in the median, and by about 0.3 e at most, in perchlorates, where our DFT code's match a calculation with all the electrons."}, "notes": ["A Bader charge is not an oxidation state: in a salt it's usually smaller, and in an alloy it also counts how the atoms share the space.", "Our own script averages the atoms' charges, and gives any maximum of the density on a bond between two like atoms of a non-metal or metalloid to those atoms.", "The values leave out spin–orbit coupling.", "The remaining notes are on the crystal's structure and ground state.", "r²SCAN puts Cu's and Ag's filled d levels too high, so such a compound's gap is typically 0.6 to 1.1 eV too narrow, and can close."], "values": {"mean_charges_e": {"Ag": 0.5, "Y": 2.03, "Hf": 2.27, "S": -1.2}, "mean_basin_volumes_Å3": {"Ag": 23.1, "Y": 14.3, "Hf": 12.4, "S": 28.6}}, "structure": {"cell": {"a": 7.56, "b": 7.89, "c": 11.002}, "sites": [["Ag", "4e", 0, 0.25, 0.6291], ["Y", "4a", 0, 0, 0], ["Hf", "4c", 0.25, 0.25, 0.25], ["S", "8h", 0, 0.0276, 0.249], ["S", "8i", 0.2439, 0.25, 0.0198]], "relaxed_in": "r²SCAN", "starting_structure": "a calculated one from the Alexandria database"}, "ground_state": {"method": "r²SCAN", "program": "our DFT code", "energy_above_hull_meV_per_atom": 0, "magnetic_order": "none"}, "run_times": {"this_property": ["Our DFT code, r²SCAN single point with Bader charges (14 atoms, 5×5×5 k-mesh): 27 s on 4 vCPUs (AMD EPYC)."]}}